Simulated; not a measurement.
{"formula": "BaO", "space_group": "Fm-3m", "property": "the optical frequencies, with the atoms that move in each", "method": {"name": "lattice dynamics at Γ, starting from the crystal as relaxed in BLYP", "program": "our DFT code", "run_in": "BLYP", "as_run": ["Our DFT code calculated the vibrations at Γ by perturbation theory in BLYP, for the relaxed crystal."], "in_general": "The harmonic frequencies at the zone centre of the primitive cell are calculated in the ground state's own method and magnetic order, for a metal or an insulator. They leave out the longitudinal shift, anharmonicity and the rest of the zone, so they can't show that a crystal is stable. Against 15 or more crystals' measurements, r²SCAN's and HSE06's highest frequency was typically 2 or 3% off, more if soft. Our DFT code gives the force constants, or VASP the forces on displaced atoms, from which our own scripts take them. The scripts impose the crystal's symmetry and the acoustic sum rule, and find the modes."}, "notes": ["Our DFT code calculated the vibrations at Γ by perturbation theory in BLYP, for the relaxed crystal."], "structure": {"cell": {"a": 5.65}, "sites": [["Ba", "4a", 0, 0, 0], ["O", "4b", 0.5, 0.5, 0.5]], "relaxed_in": "BLYP", "starting_structure": "a measured one from the Crystallography Open Database"}, "values": {"lowest_optical_vibration_at_Γ_in_cm⁻¹": 77, "highest_vibration_at_Γ_without_the_longitudinal_shift_in_cm⁻¹": 77}, "notes_on_the_results": {"notes": ["Optical vibrations at Γ in cm⁻¹: 77 (×3). Its kinetic energy is 90% O and 10% Ba. In a polar crystal these are the transverse frequencies.", "Each element's frequency in cm⁻¹, if one of its atoms moved in every primitive cell, all in step, with the other atoms held, as a root mean square over sites and directions: Ba 25 and O 73. That leaves out the forces between an atom and its own copies, the nearest 4.0 Å away, so an atom that moved alone could be far faster. The root mean square of all the frequencies at Γ, with the three acoustic ones as zero, is 55 cm⁻¹."]}, "run_times": {"this_calculation": ["Our DFT code, BLYP DFPT Γ-point phonons with their ground state (2 atoms, 7×7×7 k-mesh): 2 s on 4 vCPUs (Intel Xeon)."]}}